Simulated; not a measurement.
{"formula": "NaAgMnI4", "space_group": "I-4", "property": "refractive index and optical absorption", "method": {"name": "r²SCAN+U+rVV10 by independent particles, moved to HSE06's gap, without excitons, local fields, phonons or spin–orbit coupling", "program": "dft", "known_error": "We have no test on magnets, and in our tests on 54 other crystals with direct gaps over 1.2 eV, it missed the refractive index measured below the gap by 3% on average."}, "notes": ["In a magnet one shift for all transitions is crude, and those within an ion's own shell, which colour many such crystals, are missing.", "Spin–orbit coupling, which is left out, narrows the band gap by an estimated 0.23 eV, and may move the onsets by as much.", "The onsets share the error of HSE06's gap. We have no test on such magnets, and in our tests on 44 magnetic insulators of 3d metals HSE06 missed the measured gap by 0.7 eV on average.", "The remaining notes are on the crystal's structure and ground state.", "In our tests on five chlorides and bromides, the gap in r²SCAN with a U was up to 1.5 eV too narrow.", "With spin–orbit coupling a gap in r²SCAN+U+rVV10 is usually too narrow, so it needn't be nearer the real one than the gap without.", "r²SCAN+U+rVV10 can choose the wrong magnetic order, or give one to a crystal that really has none."], "caution": "The crystal's structure or ground state is in some doubt; see the notes after the results.", "values": {"refractive_index_at_long_wavelengths": 1.94, "electronic_permittivity": 3.76, "refractive_index_at_589_nm": 2.0, "refractive_index_at_589_nm_by_polarisation": {"across c": 2.01, "along c": 2.0}, "birefringence_at_long_wavelengths": 0.01, "birefringence_at_589_nm": 0.009, "abbe_number": 20, "onset_of_direct_absorption_at_1_per_μm_eV": 3.78, "onset_above_band_gap_eV": 0.07, "onset_of_direct_absorption_at_10_per_μm_eV": 4.49, "direct_absorption_at_589_nm_per_μm": 0, "efficiency_of_an_ideal_solar_cell_0.5_μm_thick_by_direct_absorption_percent": 0.3}, "structure": {"cell": {"a": 6.698, "c": 11.973}, "sites": [["Na", "2a", 0, 0, 0], ["Ag", "2c", 0, 0.5, 0.25], ["Mn", "2b", 0, 0, 0.5], ["I", "8g", 0.2169, 0.2425, 0.6358]], "relaxed_in": "r²SCAN+U+rVV10 (U = 1.7 eV on Mn)", "starting_structure": "a calculated one, made by putting other elements into a structure from the Materials Project or the Crystallography Open Database and relaxing it with the learned potential PET-OMat"}, "ground_state": {"method": "r²SCAN+U+rVV10", "program": "dft", "energy_above_hull_meV_per_atom": 67, "magnetic_order": "ferromagnetic", "kind_of_order_is_decided_in_this_method": false}, "notes_on_the_results": {"notes": ["Every transition is moved up by 0.66 eV, which makes the least direct gap 3.71 eV, as in HSE06. That is also its band gap.", "The transition across r²SCAN+U+rVV10's least direct gap, at Γ, is allowed: its Kane energy 2|p|²/m is 2.20 eV, as a mean over polarisations (0.00 across c and 6.6 along c). Another strong transition lies only 0.03 eV higher, and isn't counted.", "The polarisations' onsets lie close together: their spread, from where one reaches 1 per μm to where all do, is 0.04 eV.", "Up to 11 eV, the mean ε₂, smoothed by 0.1 eV, has peaks of 3.7 at 5.7 eV and 6.9 at 7.9 eV.", "The remaining notes are on the crystal's structure and ground state.", "The magnetic order is undecided, since the lowest states are too close to rank with confidence.", "The gap depends on the order: in r²SCAN+U+rVV10 and on the same k-points, another state, with opposed spins and no net moment, has a gap that is 0.29 eV wider."]}, "run_times": {"this_property": ["HSE06 single point with band energies (7 atoms, 3×3×3 k-mesh, bands at 4 k-points, spin-polarised): 62 s on 16 vCPUs (Intel Xeon).", "r²SCAN+U+rVV10 single point with independent-particle optics (7 atoms, 144 k-points, 36-point k-mesh for the optics, 109 bands, k·p interpolation between the k-points, spin-polarised): 2.7 min on 4 vCPUs (Intel Xeon).", "r²SCAN+U+rVV10 single point with independent-particle optics (7 atoms, 144 k-points, 1 k-point for the optics, 24 empty bands, spin-polarised): 3.8 min on 4 vCPUs (Intel Xeon).", "Together these used 43 vCPU-minutes."]}}